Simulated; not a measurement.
{"formula": "Ba4PbTeBr2", "space_group": "P2/m", "property": "orbital make-up of the electronic states", "method": {"name": "r²SCAN+rVV10, with Löwdin's projections of the states", "program": "our DFT code", "known_error": "In our tests on 61 crystals, our DFT code and VASP agreed within 0.05 eV on a centre and 1 point on a share nine times in ten, but another choice of orbitals often changes a share by 10 to 60% of itself, and typically moves a centre by 0.1 eV, or by 0.3 for an early metal's d and 0.7 for a metal's p."}, "notes": ["Our DFT code projects the states on free atoms' orbitals, made orthogonal by Löwdin's method, and our own script averages over energy, so counts and shares are approximate.", "A shell's centre is the mean energy of the middle 80% of its filled states, over all its element's atoms, and its marks are the means around their 10% and 90% points. Its count includes its share of the bonds, so a formally empty shell has one too.", "Energies are from the Fermi level, and states are counted down to −17 eV. A shell may have gaps between its marks, so its centre is a mean and needn't be a level. Weight in a distant band can pull a mark far out, and the centre too.", "Densities of states are of both spins, and are converged to about 5%, except beside narrow peaks and in dips. Those at the Fermi level are averaged over about 0.1 eV, so beside a steep edge they take in its tail.", "The rest of the states lies in shells that aren't named, such as most elements' outer s, or in no orbital, as between the atoms. Most metals' empty p shells aren't projected on, so their neighbours' counts and shares take in part of that weight.", "The empty d shell of Ba is projected on for the shares, and not for the counts.", "The d shell of Ba is wide enough to take in part of the neighbours' states, so its weight at the Fermi level can be too high.", "These states are calculated without spin–orbit coupling, which would split Ba 5p, Br 4p, Pb 6p and Te 5p."], "values": {"filled_shells": {"Ba 5p": {"electrons_per_atom": 6.0, "centre_eV": -14.5, "lower_mark_eV": -14.8, "upper_mark_eV": -14.2}, "Pb 6s": {"electrons_per_atom": 1.8, "centre_eV": -7.61, "lower_mark_eV": -8.0, "upper_mark_eV": -7.4}, "Pb 6p": {"electrons_per_atom": 4.5, "centre_eV": -0.65, "lower_mark_eV": -1.9, "upper_mark_eV": -0.3}, "Te 5s": {"electrons_per_atom": 1.9, "centre_eV": -11.42, "lower_mark_eV": -12.5, "upper_mark_eV": -11.4}, "Te 5p": {"electrons_per_atom": 5.4, "centre_eV": -3.15, "lower_mark_eV": -3.4, "upper_mark_eV": -3.0}, "Br 4p": {"electrons_per_atom": 5.8, "centre_eV": -5.54, "lower_mark_eV": -5.8, "upper_mark_eV": -5.3}}, "states_at_the_fermi_level_per_eV_per_atom": 0.22, "mean_states_per_eV_per_atom_in_ranges_from_the_fermi_level": {"−1.5 to 0 eV": 0.5, "−0.3 to 0 eV": 0.25, "0 to 0.3 eV": 0.18, "0 to 1.5 eV": 0.51}, "shares_at_the_fermi_level_percent": {"Ba 5d": 60, "Pb 6p": 35, "Br 4p": 1, "the rest": 3}, "states_at_the_fermi_level_per_eV_per_atom_of_its_element": {"Ba 5d": 0.26, "Pb 6s": 0.001, "Pb 6p": 0.62, "Te 5s": 0.0, "Te 5p": 0.004, "Br 4p": 0.007}}, "structure": {"cell": {"a": 8.172, "b": 4.995, "c": 8.688, "beta": 110.67}, "sites": [["Ba", "2m", 0.2423, 0, 0.7566], ["Ba", "2n", 0.243, 0.5, 0.2417], ["Pb", "1a", 0, 0, 0], ["Te", "1f", 0, 0.5, 0.5], ["Br", "1e", 0.5, 0.5, 0], ["Br", "1g", 0.5, 0, 0.5]], "relaxed_in": "r²SCAN+rVV10", "starting_structure": "a calculated one from the Alexandria database"}, "ground_state": {"method": "r²SCAN+rVV10", "program": "our DFT code", "energy_above_hull_meV_per_atom": 53, "magnetic_order": "none"}, "notes_on_the_results": {"notes": ["Within 1.5 eV of the Fermi level the density of states, per eV and atom and averaged over about 0.1 eV, is highest (1.42) at −0.65 eV. It stays above half of that from −0.93 to −0.43 eV. Unaveraged, it is under 0.002, as in a gap or a very light band, from about −2.81 to −1.16 eV.", "The remaining notes are on the crystal's structure and ground state.", "Spin–orbit coupling takes the ground state's density of states at the Fermi level from 0.22 to 0.28 per eV per atom."]}, "run_times": {"this_property": ["Our DFT code, r²SCAN+rVV10 single point with density of states, 2 runs (8 atoms, 175 k-points, 936-point k-mesh for the density of states): 36 to 74 s each on 16 vCPUs (Intel Xeon).", "Of these, the runs added for the analysis of the shells (methods run: r²SCAN+rVV10) used 9.6 vCPU-minutes.", "Of these, the runs added for the analysis of the Fermi level (methods run: r²SCAN+rVV10) used 20 vCPU-minutes.", "A calculation may also rest on runs that weren't added for it."]}}